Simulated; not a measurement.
{"formula": "Fe2Ge3O8", "space_group": "C2/m", "property": "orbital make-up of the electronic states", "method": {"name": "r²SCAN+U (U = 2.5 eV on Fe), with Löwdin's projections of the states", "program": "our DFT code", "known_error": "In our tests on eleven compounds of Cr to Ni, VASP's U, which acts on other orbitals than our DFT code's, gave the d states 1 to 9 points more of the valence edge, in one made the lowest empty state another band's, and moved the d states' centre up by up to 0.4 eV and the anion's p down by up to 0.6 in the five where those were compared, while another choice of orbitals often changes a share by 10 to 60% of itself."}, "notes": ["Our DFT code projects the states on free atoms' orbitals, made orthogonal by Löwdin's method, and our own script averages over energy, so counts and shares are approximate.", "A shell's centre is the mean energy of the middle 80% of its filled states, over all its element's atoms, and its marks are the means around their 10% and 90% points. Its count includes its share of the bonds, so a formally empty shell has one too.", "What a shell has below the lowest energy that is counted, as in the 2s bands of N, O and F, is left out, so its count can be short.", "Energies are from the valence-band top, and states are counted down to −12 eV, or −17 for Ge 4s. A shell may have gaps between its marks, so its centre is a mean and needn't be a level. Weight in a distant band can pull a mark far out, and the centre too.", "The U lowers the filled states of the shell that it acts on and raises the empty ones, so these figures depend on its size.", "The shares of the highest filled and the lowest empty state are means over any states that are degenerate with them. Those within 0.3 eV can differ, since a flatter band nearby can outweigh that state.", "The remaining notes are on the crystal's structure and ground state.", "In our tests on oxides, the gap in r²SCAN with a U missed measured ones by 0.5 eV on average, and was about as often too wide as too narrow.", "r²SCAN+U can choose the wrong magnetic order, or give one to a crystal that really has none."], "caution": "Some of these results are doubtful; see the notes after them.", "values": {"filled_shells": {"Fe 3d": {"electrons_per_atom": 6.2, "centre_eV": -3.32, "lower_mark_eV": -5.9, "upper_mark_eV": -0.3}, "Ge 4s": {"electrons_per_atom": 0.6, "centre_eV": -9.26, "lower_mark_eV": -10.1, "upper_mark_eV": -6.9}, "Ge 4p": {"electrons_per_atom": 0.9, "centre_eV": -6.24, "lower_mark_eV": -7.6, "upper_mark_eV": -4.1}, "O 2p": {"electrons_per_atom": 5.1, "centre_eV": -4.49, "lower_mark_eV": -8.0, "upper_mark_eV": -2.2}}, "shares_within_0.3_eV_of_the_valence_band_top_percent": {"Fe 3d": 91, "O 2p": 7, "Ge 4s": 1, "the rest": 1}, "shares_within_0.3_eV_of_the_conduction_band_bottom_percent": {"Ge 4s": 29, "O 2p": 9, "Fe 3d": 5, "Ge 4p": 1, "the rest": 55}, "shares_of_the_highest_filled_state_percent": {"Fe 3d": 90, "O 2p": 9, "the rest": 1}, "shares_of_the_lowest_empty_state_percent": {"Ge 4s": 30, "O 2p": 7, "Fe 3d": 4, "the rest": 60}}, "structure": {"cell": {"a": 10.103, "b": 5.729, "c": 4.903, "beta": 103.5}, "sites": [["Fe", "4i", 0.2861, 0, 0.8776], ["Ge", "2a", 0, 0, 0], ["Ge", "4h", 0, 0.2583, 0.5], ["O", "4i", 0.099, 0, 0.3753], ["O", "4i", 0.3962, 0, 0.593], ["O", "8j", 0.1102, 0.2247, 0.8705]], "relaxed_in": "r²SCAN+U (U = 2.5 eV on Fe)", "starting_structure": "a calculated one from the Alexandria database"}, "ground_state": {"method": "r²SCAN+U", "program": "our DFT code", "energy_above_hull_meV_per_atom": 36, "magnetic_order": "antiferromagnetic"}, "notes_on_the_results": {"notes": ["The rest of the states lies in shells that aren't named, such as most elements' outer s, or in no orbital, as between the atoms. At the conduction-band bottom it is so large that the named shells are a poor description. Most metals' empty p shells aren't projected on, so their neighbours' counts and shares take in part of that weight.", "The remaining notes are on the crystal's structure and ground state.", "The electrons with a U may settle in several states, and this is the lowest that a search found in this cell."]}, "run_times": {"this_property": ["Our DFT code, r²SCAN+U single point with density of states (26 atoms, 75 k-points, 726-point k-mesh for the density of states, spin-polarised): 59 s on 16 vCPUs (AMD EPYC)."]}}